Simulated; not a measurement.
{"formula": "CaScPt2Ga", "space_group": "I-4m2", "property": "optical response and colour of a metal", "method": {"name": "r²SCAN", "program": "dft", "known_error": "In our tests on 21 metals, its reflectance near 633 nm missed the measured one by 4 percentage points in the median, but by 19 to 28 in copper, TiN and AuAl₂, and in an earlier test by 38 in VN."}, "notes": ["The spectrum is that of independent particles, without local fields or spin–orbit coupling. The free electrons' damping isn't calculated, but taken as 0.1 eV. The transitions between bands are smeared by 0.1 eV, and their lifetimes, which would smooth peaks and dips, are left out.", "A reflectance is a flat surface's at normal incidence, and the colour is that of its mirror reflection in daylight. They and ε are means over polarisations. The film is free-standing and has that mean ε, and the sunlight is AM1.5G. The sphere is far smaller than the wavelength, and a value for a range is a mean over photon energy. The dip is the lowest clear local minimum from 390 to 750 nm, and its place is only rough.", "The lowest plasmon is taken as the first energy at which ε₁ rises through zero with an ε₂ under 2, or under 5 if that zero is sharp. The strongest peak of energy loss can lie far higher. Over 8 eV ε₁ often grazes zero, so the plasmon can be many eV wide, and another zero could have counted. Its energy hasn't been tested against measurement."], "structure": {"cell": {"a": 4.129, "c": 11.876}, "sites": [["Ca", "2a", 0, 0, 0], ["Sc", "2c", 0, 0.5, 0.25], ["Pt", "4e", 0, 0, 0.3891], ["Ga", "2d", 0, 0.5, 0.75]], "relaxed_in": "r²SCAN", "starting_structure": "a calculated one from the Alexandria database"}, "values": {"unscreened_plasma_energy_of_free_electrons_eV": 4.17, "polarisation_of_plasmon_and_onset": "none, as they are those of the mean ε", "lowest_plasmon_eV": 13.13, "interband_onset_eV": null, "reflectance_percent": {"450 nm": 35, "550 nm": 39, "633 nm": 42, "650 nm": 43}, "permittivity_at_633_nm": {"ε1": 0.15, "ε2": 11}, "dip_in_reflectance": {"wavelength_nm": 440, "reflectance_percent": 34}, "interband_ε2": {"0.5 eV": 54, "0.75 eV": 25, "1 eV": 20, "1.25 eV": 24, "1.5 eV": 15, "2 eV": 11, "3 eV": 9.9, "5 eV": 7.4}, "colour_CIELAB": {"L*": 70, "a*": -3, "b*": 4, "C*": 5}, "sunlight_absorbed_by_an_opaque_piece_percent": 47, "daylight_through_a_10_nm_film_percent": 39, "width_of_hyperbolic_range_eV": 0.0, "absorption_of_a_small_sphere_in_water_um2_per_um3": {"400 to 700 nm": 19, "700 to 1350 nm": 8.7}, "mean_interband_ε2_from_800_to_2500_nm": 24}, "ground_state": {"method": "r²SCAN", "program": "dft", "energy_above_hull_meV_per_atom": 69, "magnetic_order": "none"}, "notes_on_the_results": {"notes": ["The free electrons' plasma energy is 4.17 eV (4.2 across c and 4.1 along c). The mean ε₁ first rises through zero at 1.94 eV, but with an ε₂ of 11 that is too damped to count as a plasmon. The lowest zero that is sharp, or has little loss, is the plasmon at 13.13 eV.", "Up to 8 eV, the mean ε₂ of the transitions between bands has local peaks of 13 at 3.5 eV and 5.0 at 7.1 eV. It is already over 1 at 0.3 eV, the lowest energy that is looked at, so no onset is given. A clear window, in which it stays under 1 just above the plasmon, is looked for only where the plasmon lies under 5 eV.", "At 633 nm, by axis, ε is 0.72 + 8.3i across c and −0.98 + 16i along c. Depending on the polarisation, it reflects 37% across c and 51% along c, a contrast of 14 points.", "Between 0.5 and 5 eV, a small sphere of it in water absorbs with its most prominent peak at 2.64 eV, where its cross-section for each volume is 25 μm² per μm³ and ε is 0.81 + 8.5i for the polarisation that absorbs most. By 5 eV that cross-section has risen further, to 61. The sphere's plasmon needs ε₁ near −3.5 and a small ε₂.", "From 3.45 eV to 4.87 eV, ε₁ is negative for one polarisation and positive for another, and that is the widest of several such stretches. But to count as hyperbolic it has to be larger in size than ε₂ in both, and no such range is 0.05 eV wide. Within that stretch it comes nearest at 3.57 eV, where ε is 3.6 + 11i across c and −5.2 + 16i along c."]}, "run_times": {"this_property": ["r²SCAN single point with independent-particle optics (5 atoms, 576 k-points, 87 bands, k·p interpolation between the k-points): 50 s on 4 vCPUs (AMD EPYC)."]}}